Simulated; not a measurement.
{"property": "formation energy and charge levels of a defect in a 2D semiconductor or insulator", "host": "monolayer arsenene (buckled honeycomb)", "formula": "As", "defect": "an adatom of Na", "symbol": "Na_ad", "series": ["Adatoms on monolayer arsenene, with what is put in changing", "Monolayers with Na as an adatom, with the host changing"], "method": "Plane-wave PAW DFT in our DFT code, on a free-standing monolayer that repeats only in its plane, with no symmetry and no vibrations. r²SCAN+rVV10 made 79 rough relaxations in a cell of 32 sites at one k-point, from different sites, remade bonds, random moves and net spins, and from the lowest neutral shapes among 120 relaxations in a learned potential. The search had no starts from the learned potential PET-MAD. In 3,051 other cases its starts gave a neutral form over 0.1 eV (4% of a typical gap) below the other first starts' in 1.0%, and such a form of another defect in 2.4%. That test covered only neutral states. r²SCAN+rVV10 relaxed the lowest few at each charge in the main cell of 72 sites at Γ, and HSE06, which has no dispersion here, relaxed the lowest few of those, and each charge's shape at the next. r²SCAN+rVV10 also tried HSE06's lowest. rev-vdW-DF2 relaxed only r²SCAN+rVV10's lowest, or failing that HSE06's. Each of these three functionals has its own lattice, which is held. Forces were brought under 0.025 eV/Å. The charges from −2 to +2 were tried. The screened hybrid is a single point on HSE06's structure. It is r²SCAN with a share of exact exchange that follows the sheet's calculated screening, from 8% at short range to 100% at long range. Spin–orbit coupling is only in the values that name it, which are single points with any moment along the normal. Each listed charge's lowest state in the main cell was tested by our DFT code's search for lower electronic states. A charged cell is corrected to a lone defect by our own form of the dielectric-slab correction (after Komsa and others, Phys. Rev. X 4, 031044), with r²SCAN+rVV10's static polarisabilities and the far atoms' potentials.", "lab_check_and_known_error": "This kind missed its lab check for levels, sites and ionisation energies, and passed it for the type of doping. The levels were measured by tunnelling in Mo and W dichalcogenides on substrates, while these sheets are free, and are themselves uncertain by 0.1 to 0.35 eV. With spin–orbit shifts added, HSE06's one-electron levels missed 21 measured depths by 0.30 eV on average (14% of the gap, against a mark of 10%), mostly by being shallower, and ordered 87% of clearly different pairs rightly. Its charge transition levels missed 12 by 0.29 eV (15%), the screened hybrid's by 0.27 (14%), and both ordered only 55% rightly. HSE06 had the measured type of doping in 24 of 26 cases, and the site, shape or spin in 10 of 14, some of them measured on thicker crystals, and two hosts' ionisation energies missed by 3% on average. Before doubtful measurements were set aside those were 25 of 29, 10 of 15 and, for three hosts, 6%. No formation energy was checked against a measurement. In r²SCAN+rVV10, and mostly in Mo and W dichalcogenides, a cell about twice as large moved formation energies and levels by 0.02 eV on average (under 1% of the mean energy or gap), though a shallow carrier's can move by 0.2. In that functional VASP repeated 49 formation energies to 0.02 eV on average (0.7% of their mean size), and 99 levels to under 0.01 eV (0.3% of the gap). In 59 cases from across this kind, a search with three times the starts found an HSE06 state that was over 0.1 eV lower (4% of a typical gap) at 10 of 195 charges, by up to 0.85 eV, though at none in a Mo or W dichalcogenide.", "definitions": "A defect counts as named while its guests stay near their sites and no other atom leaves its own by most of a bond. Other defects of the same atoms, such as swaps, weren't searched in full. Charge transition levels are thermodynamic, between the lowest shapes and spins found at each charge, and include the weakly screened energy of charging a sheet in vacuum. Of the band gaps, only the screened hybrid's and G₀W₀'s have that energy too, so a level just beyond another method's edge (a negative depth) can be inside a free sheet's gap. The screened hybrid's depths can be a few tenths of an eV too large, as its gap is mostly wider than G₀W₀'s and lacks spin–orbit coupling. A substrate or a dielectric would narrow the gap, and make donors and acceptors shallower. A carrier spreads over the cell if its mean weight on the outer half of the atoms is over 60% of that on all. A charge that is only such a carrier isn't counted, and a method that doesn't hold a charge has no value for its levels. A defect that is positive at mid-gap acts as a donor, and one that is negative as an acceptor, while a neutral one may still be a deep trap. There two charges are given where a level lies within 0.1 eV, and a neutral defect's spread carrier counts as given up. The screening length is 2π times the in-plane polarisability. One-electron levels are Kohn–Sham eigenvalues above that method's valence band, aligned by the far atoms with no charge correction. They're among the ten bands on either side of the last filled one, less those that spread over the cell. Without spin or spin–orbit coupling each holds two electrons. HSE06's solid reservoirs have r²SCAN+rVV10's cells, which are scaled to its own minimum unless they hold layers, chains or molecules. In a limit that is rich in one of the host's elements, the monolayer sets the other's, and no further compound is considered. A method in which the monolayer is unstable against its elements has no such limits. Heights count from the bent sheet, and nearest atoms are in Å from the defect's middle, with z along the normal. Moments are Hirshfeld's. A small v is a vacancy.", "notes": ["At the charge +2, r²SCAN+rVV10 didn't hold a further hole at the defect.", "At the charge -1, HSE06 didn't hold a further electron at the defect.", "At the charge -2, r²SCAN+rVV10 didn't hold a further electron at the defect."], "host_values": {"lattice_constants_Å": {"HSE06": [3.566], "r²SCAN+rVV10": [3.562], "rev-vdW-DF2": [3.593]}, "bonds_in_HSE06_Å": {"As–As": [2.47]}, "band_gap_eV": {"HSE06": 2.27, "screened hybrid": 3.08, "r²SCAN+rVV10": 1.92, "rev-vdW-DF2": 1.56, "r²SCAN+rVV10 with spin–orbit coupling": 1.8, "G₀W₀ from r²SCAN, on HSE06's structure": 3.05}, "valence_band_from_the_vacuum_eV": {"HSE06": -5.86, "screened hybrid": -6.29, "r²SCAN+rVV10": -5.67, "rev-vdW-DF2": -5.49, "r²SCAN+rVV10 with spin–orbit coupling": -5.54}, "static_screening_length_in_r²SCAN+rVV10_Å": 25.6}, "formation_energy_when_neutral_eV": {"caution": "Some of these results are doubtful; see the notes after them.", "from bcc Na": {"HSE06": 0.05, "r²SCAN+rVV10": -0.1, "rev-vdW-DF2": -0.11}, "notes_on_the_results": {"caution": ["A carrier spreads over the cell, so this value depends on the cell's size. In r²SCAN+rVV10 it moves by +0.21 eV from Γ to the zone's boundary."]}}, "energy_released_as_the_free_neutral_atom_joins_the_sheet_eV": {"HSE06": 1.0, "r²SCAN+rVV10": 1.24, "rev-vdW-DF2": 1.12}, "charge_with_the_Fermi_level_at_mid_gap": {"HSE06": "+1", "screened hybrid": "+1", "r²SCAN+rVV10": "+1", "rev-vdW-DF2": "+1"}, "charges_stable_within_the_gap": {"HSE06": [1, 0], "screened hybrid": [1, 0]}, "charge_transition_levels": [{"transition": "(+1/0)", "caution": "Some of these results are doubtful; see the notes after them.", "from_the_vacuum_eV": {"HSE06": -4.32, "screened hybrid": -4.34, "r²SCAN+rVV10": -4.4, "rev-vdW-DF2": -4.56, "r²SCAN+rVV10 with spin–orbit coupling": -4.4}, "above_the_valence_band_eV": {"HSE06": 1.54, "screened hybrid": 1.96, "r²SCAN+rVV10": 1.27, "rev-vdW-DF2": 0.93, "r²SCAN+rVV10 with spin–orbit coupling": 1.14}, "below_the_conduction_band_eV": {"HSE06": 0.74, "screened hybrid": 1.13, "r²SCAN+rVV10": 0.65, "rev-vdW-DF2": 0.64, "r²SCAN+rVV10 with spin–orbit coupling": 0.65}, "notes_on_the_results": {"caution": ["A carrier spreads over the cell, so this is a shallow, band-like level whose depth is mostly set by the cell's size, above all in the screened hybrid. In r²SCAN+rVV10 it moves by +0.20 eV from Γ to the zone's boundary."]}}], "agreement_of_the_methods": "HSE06, r²SCAN+rVV10 and rev-vdW-DF2 all put the formation energy from the elements within 0.15 eV of zero. HSE06, screened hybrid, r²SCAN+rVV10 and rev-vdW-DF2 agree on its charge at mid-gap. From the vacuum, the 4 functionals' (+1/0) levels span 0.24 eV, or 11% of HSE06's gap.", "states": [{"charge": 1, "method": "HSE06", "net_spin_μB": 0, "structure": "One Na lies 2.16 Å beyond the sheet's outer plane of atoms, in line with a site of As on the sheet's far side along the normal, with 3 As at 3.05 Å. The sheet bends by 0.4 Å across the cell.", "Bader_charges_e": ["Na +0.88"], "one_electron_levels_in_the_gap_eV": {"HSE06": [], "r²SCAN+rVV10 with spin–orbit coupling": []}, "charge_correction_eV": 0.86, "nearest_atoms": ["Na 0.00 0.00 2.54", "As 1.74 1.01 0.24", "As -1.74 1.01 0.24", "As 0.00 -2.01 0.24", "As 0.00 0.00 -1.19"], "next_states_found": [{"higher_by_eV": {"HSE06": 0.03}, "net_spin_μB": 0, "structure": "One Na lies 2.18 Å beyond the sheet's outer plane of atoms, in a hollow, with 3 As at 3.07 Å. The sheet bends by 0.4 Å across the cell."}]}, {"charge": 0, "method": "HSE06", "net_spin_μB": 1, "structure": "One Na lies 2.13 Å beyond the sheet's outer plane of atoms, in a hollow, with 3 As at 3.02 Å. The sheet bends by 0.3 Å across the cell.", "largest_moments_μB": ["As 0.10", "As 0.10", "As 0.10", "Na 0.05"], "Bader_charges_e": ["Na +0.84"], "electrons_spread_over_the_cell": 1, "one_electron_levels_in_the_gap_eV": {"HSE06": [], "r²SCAN+rVV10 with spin–orbit coupling": []}, "nearest_atoms": ["Na 0.00 0.00 2.48", "As -1.74 -1.00 0.22", "As 0.00 2.01 0.23", "As 1.74 -1.00 0.22", "As 1.82 1.06 -1.10", "As 0.00 -2.10 -1.11", "As -1.82 1.06 -1.10"], "next_states_found": [{"higher_by_eV": {"HSE06": 0.06}, "net_spin_μB": 1, "structure": "One Na lies 2.08 Å beyond the sheet's outer plane of atoms, with 3 As at 2.94 (×2) and 3.19 Å. The sheet bends by 0.4 Å across the cell."}]}], "lowest_neutral_shapes_of_the_search": [{"method": "r²SCAN+rVV10, roughly, in the small cell", "above_the_lowest_eV": 0.0, "net_spin_μB": 1, "structure": "One Na lies 2.04 Å beyond the sheet's outer plane of atoms, in line with a site of As on the sheet's far side along the normal, with 3 As at 2.95 and 2.97 (×2) Å. The sheet bends by 0.2 Å across the cell."}, {"method": "r²SCAN+rVV10, roughly, in the small cell", "above_the_lowest_eV": 0.0, "net_spin_μB": 1, "structure": "One Na lies 2.11 Å beyond the sheet's outer plane of atoms, in a hollow, with 3 As at 3.00 Å. The sheet bends by 0.2 Å across the cell."}], "run_times": ["r²SCAN+rVV10 single point in our DFT code (32 atoms): 14 s on 4 vCPUs (AMD EPYC).", "r²SCAN+rVV10 rough relaxations of the search, up to eight in turn, in our DFT code, 18 runs (33 atoms): 44 to 10,370 s each on 4 vCPUs (AMD EPYC 9755).", "relaxations with a learned potential, and not DFT (33 atoms): 2 s on one shared H100.", "r²SCAN+rVV10 single point in our DFT code, 4 runs (72 to 73 atoms): 25 to 118 s each on 16 vCPUs (AMD EPYC, AMD EPYC 9755, Intel Xeon).", "r²SCAN+rVV10 relaxation in our DFT code, 12 runs (73 atoms): 133 to 1,545 s each on 16 vCPUs (AMD EPYC 9755, Intel Xeon 6975P-C).", "HSE06 single point in our DFT code (72 atoms): 18 s on one H200.", "HSE06 relaxation in our DFT code, 8 runs (73 atoms): 12 to 32 s each on one H100.", "HSE06 search for a lower electronic state in our DFT code, 4 runs (73 atoms): 22 to 32 s each on one H100.", "r²SCAN+rVV10 search for a lower electronic state in our DFT code, 4 runs (73 atoms): 170 to 244 s each on 16 vCPUs (AMD EPYC 9755).", "screened hybrid single point in our DFT code (72 atoms): 23 s on one H200.", "screened hybrid single point with a search for a lower electronic state in our DFT code, 2 runs (73 atoms): 28 to 60 s each on one H100.", "rev-vdW-DF2 single point in our DFT code (72 atoms): 17 s on 16 vCPUs (AMD EPYC).", "rev-vdW-DF2 relaxation with a search for a lower electronic state in our DFT code, 2 runs (73 atoms): 129 to 257 s each on 16 vCPUs (AMD EPYC 9755).", "r²SCAN+rVV10 spin–orbit single point in our DFT code (72 atoms): 10 s on one H200.", "r²SCAN+rVV10 spin–orbit single point with a search for a lower electronic state in our DFT code, 2 runs (73 atoms): 10 to 23 s each on one H100."]}